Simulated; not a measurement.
{"formula": "Ni3Al", "space_group": "Pm-3m", "property": "the elastic constants, and the bulk, shear and Young's moduli", "method": {"name": "small strains, starting from the crystal as relaxed in optB88-vdW", "program": "VASP 6.6.1", "run_in": "optB88-vdW", "as_run": ["VASP strained the relaxed crystal, in optB88-vdW."], "in_general": "The cell is strained slightly along each independent direction, its atoms are relaxed, and the elastic constants are read from the stresses, in the ground state's own method and magnetic order. The moduli are Hill's means for a dense polycrystal at 0 K. They say how a perfect crystal gives at first, and nothing of when it yields or breaks. Our DFT code, VASP or ABINIT gives the forces and stresses, and our own scripts fit the constants to them. Outside our DFT code they also relax the atoms, and they correct VASP's stress for its cutoff."}, "notes": ["VASP strained the relaxed crystal, in optB88-vdW."], "structure": {"cell": {"a": 3.56}, "sites": [["Ni", "3c", 0, 0.5, 0.5], ["Al", "1a", 0, 0, 0]], "relaxed_in": "optB88-vdW", "starting_structure": "a calculated one from the Materials Project"}, "values": {"bulk_modulus_in_GPa": 184, "shear_modulus_in_GPa": 84, "Young's_modulus_in_GPa": 219}, "notes_on_the_results": {"notes": ["Elastic constants in GPa (atoms relaxed under strains of about 2%): C₁₁ = 248, C₁₂ = 152, C₄₄ = 123.", "A polycrystal, by Hill's mean: bulk modulus 184 GPa, shear modulus 84.1 GPa, Young's modulus 219 GPa, Poisson's ratio 0.30."]}, "run_times": {"this_calculation": ["The learned potential PET-OMat, finite-difference Hessian to precondition DFT's relaxation, 3 runs (4 atoms): 1 s each on 4 vCPUs (AMD EPYC), summing to 3 s.", "VASP, optB88-vdW relaxation in a fixed cell for the elastic constants, 3 runs (4 atoms, 21×21×21 k-mesh, spin-polarised, 1 step): 2.0 to 17 min each on 16 vCPUs (AMD EPYC), summing to 34 min.", "Together these used 9.0 vCPU-hours."]}}